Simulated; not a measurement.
{"formula": "Ta2Ni", "space_group": "I4/mcm", "property": "vacancy", "of": {"defect": "Ta vacancy", "ends_as": "Ni on Ta's site beside a vacancy of Ni", "charge": 0}, "method": {"name": "r²SCAN supercell, relaxed in a fixed cell", "program": "dft", "known_error": "In 25 pure metals the vacancy's energy was 0.3 eV from the measured one on average and up to 1.1 eV off; no alloy or metallic compound was checked, and of magnetic compounds only two oxides, whose O vacancies were 0.3 and 0.9 eV too high."}, "notes": ["It is in a supercell of 48 atoms that repeats every 9.7 Å.", "In the compound the chemical potential of Ta is at most its element's, and wherever it is lower, the vacancy costs less by as much.", "The values leave out spin–orbit coupling."], "structure": {"cell": {"a": 6.19, "c": 4.84}, "sites": [["Ta", "8h", 0.1591, 0.6591, 0], ["Ni", "4a", 0, 0, 0.25]], "relaxed_in": "r²SCAN", "starting_structure": "a measured one from the Crystallography Open Database"}, "values": {"formation_energy_with_its_atom_put_in_its_element_eV": 3.33, "the_same_with_no_atom_moved_eV": 4.07, "element_as": "bcc Ta (space group Im-3m)", "change_of_net_moment_muB": 0.0}, "ground_state": {"method": "r²SCAN", "program": "dft", "energy_above_hull_meV_per_atom": 0, "magnetic_order": "none"}, "notes_on_the_results": {"notes": ["Relaxing moves the nearest atoms: 4 Ni by 0.02 to 2.56 Å inwards; 7 Ta by between 0.18 Å inwards and 0.05 Å outwards. One Ni atom moves into the empty site and leaves its own, so the defect is an antisite beside a vacancy of Ni. The distances that shorten by 0.4 Å or more, to under 3.6 Å, are 1 Ni–Ta from 4.37 to 2.62 Å, 1 Ni–Ta from 4.31 to 2.73 Å, 1 Ni–Ni from 5.00 to 2.54 Å, 1 Ni–Ni from 4.38 to 2.55 Å, 1 Ni–Ta from 5.55 to 3.11 Å, 2 Ni–Ta from 4.34 to 3.14 Å and 2 more, which may include new bonds.", "A learned potential (PET-OMat) gave DFT its first guess. It also pushed the atoms around this vacancy to look for other minima, and the lowest that it reached in that way led DFT to the form that counts. Such a search can miss a still lower one. Also relaxed: the same site from its first guess, 0.38 eV higher (its largest move is Ta's 0.29 Å)."]}, "run_times": {"this_property": ["The learned potential PET-OMat, relaxations of a supercell with a vacancy (47 atoms, 1 defect position): 27 s on 16 vCPUs (AMD EPYC).", "r²SCAN relaxation in a fixed cell, 3 runs (3×3×3 k-mesh): from 3.0 min (47 atoms, 4 steps) to 14 min (47 atoms, 6 steps) on 16 vCPUs (AMD EPYC), summing to 20 min.", "r²SCAN single point, 6 runs (47 atoms): from 97 s (3×3×3 k-mesh) to 22 min (192 k-points) on 16 vCPUs, summing to 52 min.", "r²SCAN single point, 2 runs (6 atoms): 3 s (6×6×6 k-mesh) and 11 s (1,536 k-points) on 4 vCPUs (AMD EPYC).", "Together these used 19 vCPU-hours.", "Its runs, timed or not, include those on the perfect crystal, but not any shared ones behind its element's energy."]}}